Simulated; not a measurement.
{"formula": "C8H6O2", "space_group": "P2_1/c", "property": "orbital make-up of the electronic states", "method": {"name": "r²SCAN+rVV10, with Löwdin's projections of the states", "program": "our DFT code", "known_error": "In our tests on 61 crystals, our DFT code and VASP agreed within 0.05 eV on a centre and 1 point on a share nine times in ten, but another choice of orbitals often changes a share by 10 to 60% of itself, and typically moves a centre by 0.1 eV, or by 0.3 for an early metal's d and 0.7 for a metal's p."}, "notes": ["Our DFT code projects the states on free atoms' orbitals, made orthogonal by Löwdin's method, and our own script averages over energy, so counts and shares are approximate.", "A shell's centre is the mean energy of the middle 80% of its filled states, over all its element's atoms, and its marks are the means around their 10% and 90% points. Its count includes its share of the bonds, so a formally empty shell has one too.", "Energies are from the valence-band top, and states are counted down to −12 eV. A shell may have gaps between its marks, so its centre is a mean and needn't be a level. Weight in a distant band can pull a mark far out, and the centre too.", "The shares of the highest filled and the lowest empty state are means over any states that are degenerate with them. Those within 0.3 eV can differ, since a flatter band nearby can outweigh that state.", "The rest of the states lies in shells that aren't named, such as most elements' outer s, or in no orbital, as between the atoms.", "The remaining notes are on the crystal's structure and ground state.", "In a crystal of molecules, the gap in r²SCAN+rVV10 was typically 35 to 45% narrower than by G₀W₀ in our tests."], "caution": "Some of these results are doubtful; see the notes after them.", "values": {"filled_shells": {"C 2p": {"electrons_per_atom": 2.7, "centre_eV": -4.84, "lower_mark_eV": -9.8, "upper_mark_eV": -0.9}, "H 1s": {"electrons_per_atom": 0.7, "centre_eV": -5.73, "lower_mark_eV": -10.2, "upper_mark_eV": -1.6}, "O 2p": {"electrons_per_atom": 4.6, "centre_eV": -3.26, "lower_mark_eV": -6.5, "upper_mark_eV": -0.3}}, "shares_within_0.3_eV_of_the_valence_band_top_percent": {"O 2p": 68, "C 2p": 18, "H 1s": 10, "the rest": 3}, "shares_within_0.3_eV_of_the_conduction_band_bottom_percent": {"C 2p": 79, "O 2p": 18, "the rest": 3}, "shares_of_the_highest_filled_state_percent": {"O 2p": 69, "C 2p": 19, "H 1s": 9, "the rest": 3}, "shares_of_the_lowest_empty_state_percent": {"C 2p": 81, "O 2p": 17, "the rest": 3}}, "structure": {"cell": {"a": 10.99, "b": 3.708, "c": 15.472, "beta": 109.13}, "sites": [["C", "4e", 0.0895, 0.2131, 0.4384], ["C", "4e", 0.1164, 0.1046, 0.361], ["C", "4e", 0.1811, 0.1633, 0.5242], ["C", "4e", 0.2343, 0.5606, 0.8689], ["C", "4e", 0.2642, 0.6797, 0.7876], ["C", "4e", 0.2982, 0.5057, 0.0328], ["C", "4e", 0.3244, 0.6204, 0.9549], ["C", "4e", 0.3909, 0.5638, 0.1247], ["H", "4e", -0.0024, 0.1627, 0.931], ["H", "4e", 0.0468, 0.1467, 0.2935], ["H", "4e", 0.1629, 0.2499, 0.5858], ["H", "4e", 0.357, 0.6782, 0.3022], ["H", "4e", 0.3715, 0.0874, 0.6803], ["H", "4e", 0.4146, 0.7556, 0.9613], ["O", "4e", 0.1937, 0.6322, 0.7092], ["O", "4e", 0.4843, 0.7385, 0.6406]], "relaxed_in": "r²SCAN+rVV10", "starting_structure": "a measured one from the Crystallography Open Database"}, "ground_state": {"method": "r²SCAN+rVV10", "program": "our DFT code", "energy_above_hull_meV_per_atom": 256, "magnetic_order": "none"}, "notes_on_the_results": {"notes": ["What a shell has below the lowest energy that is counted, as in the 2s bands of N, O and F, is left out, so its count can be short. That limit may run through a band here, so the marks and centres of H 1s may depend on it.", "The remaining notes are on the crystal's structure and ground state.", "Its volume ends 7% smaller than in the measured structure from which it began. The calculation leaves out thermal and zero-point expansion."]}, "run_times": {"this_property": ["Our DFT code, r²SCAN+rVV10 single point with density of states (64 atoms, 63 k-points, 360-point k-mesh for the density of states): 98 s on 16 vCPUs (AMD EPYC)."]}}